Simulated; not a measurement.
{"formula": "IrPdB", "space_group": "Fdd2", "property": "dilute substitutional solute", "of": {"solute": "Zn"}, "method": {"name": "r²SCAN supercell, relaxed in a fixed cell and corrected for its strain", "program": "dft", "known_error": "In pure non-magnetic metals, plain r²SCAN missed 22 measured heats of solution by 0.13 eV on average and up to 0.5, 32 changes of volume by 0.6 Å³ and up to 3.8, with transition metals' the worst, and 18 bindings with a vacancy by 0.07 eV and up to 0.2, and all three heats at saturation were 0.3 to 0.7 eV too high; no compound was checked."}, "notes": ["One atom of Zn took the place of one of Pd or Ir or B in a supercell of 60 atoms that repeats every 9.5 Å, and the atoms were relaxed in the fixed cell. Each of three unlike sites was calculated.", "The values leave out spin–orbit coupling."], "values": {"replaces": "Pd", "heat_of_solution_from_its_element_eV": -0.86, "chemical_potential_of_the_replaced_atom_for_that_heat_from_its_element_eV": -0.4, "heat_of_solution_at_saturation_eV": -0.07, "change_of_volume_Å3_per_solute_atom": -0.4}, "structure": {"cell": {"a": 8.793, "b": 10.174, "c": 6.645}, "sites": [["Ir", "16b", 0.0121, 0.1328, 0], ["Pd", "16b", 0.0878, 0.1148, 0.5909], ["B", "16b", 0.0604, 0.236, 0.2679]], "relaxed_in": "r²SCAN", "starting_structure": "a measured one from the Crystallography Open Database"}, "ground_state": {"method": "r²SCAN", "program": "dft", "energy_above_hull_meV_per_atom": 0, "magnetic_order": "none"}, "notes_on_the_results": {"notes": ["Its heat of solution on Pd is −0.86 eV, counted from hcp Zn (space group P6_3/mmc), so dissolving it gives off heat. That is for the growth of the host that favours the solute most, with a chemical potential, counted from the element at 0 K, of −0.40 eV for Pd, in equilibrium with solid IrB (structure by analogy). The heat would be −0.03 eV on Ir and 1.54 eV on B, in the growth that favours each. So those differences needn't be site preferences. The Zn prefers the site of Pd to that of Ir by 0.86 eV where the host is grown poorest in Pd, the site of Pd to that of Ir by 0.82 eV where it is poorest in Ir, and the site of Pd to that of Ir by 1.02 eV where it is poorest in B. At saturation the heat on Pd is −0.07 eV, with chemical potentials, counted from the elements at 0 K, of −0.79 eV for Zn and −0.40 eV for Pd, in equilibrium with solid PdZn from the Materials Project and solid IrB (structure by analogy). That heat depends on how stable solid IrB really is, for which only a predicted structure was used. With little or no cost even then, it may dissolve far beyond the dilute limit, or form a compound that isn't listed.", "With the Zn on Pd, relaxing moves the nearest atoms: 3 B by 0.07 Å outwards on average. The Zn ends 0.08 Å off the site, and as nearest neighbours has 3 B at 2.34 to 2.56 Å, 3 Pd at 2.61 to 2.67 Å and 3 Ir at 2.71 to 2.78 Å. By the cell's stress and the host's bulk modulus, each atom of Zn would shrink the crystal by 0.4 Å³, or 3% of a mean atom's volume. This state has no moments, and no run started with one on the solute.", "On Ir the Zn would change the volume by −0.5 Å³, and has 4 B at 2.23 to 2.40 Å, 2 Pd at 2.64 to 2.67 Å and 2 Ir at 2.66 Å. On B it would change the volume by +10.5 Å³, and has 4 Ir at 2.35 to 2.44 Å and 3 Pd at 2.37 to 2.45 Å.", "No site between the atoms was calculated. Each cell was relaxed again after the Zn had been pushed 0.3 Å off its place, so that no symmetry could hold it. That gained no more than 0.02 eV. A lower form may still have been missed. Zero-point motion and the entropy of vibrations are left out."]}, "run_times": {"this_property": ["Choice of a supercell: 3 s on 16 vCPUs (AMD EPYC).", "r²SCAN single point, 9 runs: from 39 s (12 atoms, 960 k-points) to 4.7 min (60 atoms, 192 k-points) on 16 vCPUs (AMD EPYC), summing to 20 min.", "r²SCAN relaxation in a fixed cell, 9 runs (60 atoms, 24 k-points): from 55 s (4 steps) to 87 s (5 steps) on 16 vCPUs, summing to 11 min.", "Together these used 8.3 vCPU-hours.", "Its runs, timed or not, include those on the perfect crystal, but not any shared ones behind its elements' energies and its competing phases."]}}